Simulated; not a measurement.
{"formula": "GaNpBr4", "space_group": "Imma", "property": "relaxed structure and formation energy", "method": {"name": "r²SCAN+rVV10", "program": "dft", "known_error": "On compounds of Pa to Cm in our tests, with or without rVV10, it missed over 50 measured formation enthalpies by 0.07 to 0.08 eV per atom and 147 volumes by 2.2% on average."}, "notes": ["A learned potential took the relaxation's first steps, and DFT finished it. No distortion of lower symmetry was looked for, except any that an order of spins or orbitals brings, so the crystal may be unstable against one.", "The values with spin–orbit coupling rest on a further run, with no atom moved and the spins started along c. All the others leave it out. With Pa to Cm we haven't tested the coupling's effect on the formation energy against measurement, and it can differ much between functionals and between programs.", "The hull is built from a list of measured and predicted phases of these elements, in the same method. Most of those were relaxed by a learned potential and then loosely by DFT, which in a few left the potential's cell as it was.", "In our tests the cohesive energies of Th to Cm missed by up to 1 eV per atom.", "A label such as Br1 counts that element's sites, in the structure's order.", "Our list of phases has no other structure of this formula, so none was compared.", "A partly filled 5f shell has several states in r²SCAN, and a calculation can end in one that is up to 0.1 eV per atom above the lowest, with another gap and another ranking of the magnetic orders.", "The moments on neptunium are the spins alone, without the orbital moment, which opposes the spin and is usually as large or larger. The real moments on neptunium, and their order, may be quite different, or they may vanish.", "Neptunium has no stable isotope, so this crystal is radioactive.", "Its gap is called direct or indirect in the zone of the magnetic cell, which is twice as large as the crystal's primitive cell and folds its bands. r²SCAN puts the filled 5f levels of neptunium too high and the empty ones too low, so the real gap may be much wider than r²SCAN's, as it was by 1.5 to 2 eV in our tests of three dioxides.", "r²SCAN+rVV10 can choose the wrong magnetic order, or give one to a crystal that really has none."], "caution": "Some of these results are doubtful; see the notes after them.", "structure": {"cell": {"a": 8.647, "b": 8.155, "c": 12.534}, "sites": [["Ga", "4a", 0, 0, 0], ["Np", "4c", 0.25, 0.25, 0.25], ["Br", "8h", 0, 0.0066, 0.2495], ["Br", "8i", 0.2617, 0.25, 0.0233]], "relaxed_in": "r²SCAN+rVV10", "before_relaxation": {"source": "a calculated one from the Alexandria database", "space_group": "Imma", "cell": {"a": 8.688, "b": 8.922, "c": 13.129}, "sites": [["Ga", "4a", 0, 0, 0], ["Np", "4c", 0.25, 0.25, 0.25], ["Br", "8h", 0, 0.029, 0.2447], ["Br", "8i", 0.2453, 0.25, 0.0336]]}}, "values": {"formation_energy_eV_per_atom": -1.364, "energy_above_hull_meV_per_atom": 147, "cohesive_energy_eV_per_atom": 3.68, "band_gap_eV": 1.69, "gap_is_direct": true, "least_direct_gap_eV": 1.69, "density_g_per_cm3": 4.71, "volume_Å3_per_atom": 36.83, "magnetic_order": "antiferromagnetic", "kind_of_order_is_decided_in_this_method": false, "net_moment_μB_per_formula_unit": 0.0, "formation_energy_with_spin_orbit_eV_per_atom": -1.321, "band_gap_with_spin_orbit_eV": 1.62, "dimensions_of_bonding": 3, "is_polar": false, "nearest_neighbours_Å": {"Np–Br": 2.84, "Ga–Br": 3.06}, "neighbours": {"Ga": "6 Br (4 at 3.06 and 2 at 3.13 Å) [GaBr₆ octahedron, angles 84 to 96°]", "Np": "6 Br (2 at 2.84 and 4 at 2.93 Å) [NpBr₆ octahedron, angles 85 to 95°]", "Br1": "2 Np at 2.93 Å and 1 Ga at 3.13 Å", "Br2": "1 Np at 2.84 Å and 2 Ga at 3.06 Å"}, "lowest_mixture_of_other_formulas": [{"formula": "NpBr3", "space_group": "P6_3/m", "share_of_atoms": 0.667, "formation_energy_eV_per_atom": -1.952, "structure_is_from": "the Materials Project"}, {"formula": "GaBr2", "space_group": "C2/m", "share_of_atoms": 0.25, "formation_energy_eV_per_atom": -0.838, "structure_is_from": "Alexandria"}, {"formula": "Ga", "share_of_atoms": 0.083}], "energy_above_that_mixture_meV_per_atom": 147}, "notes_on_the_results": {"notes": ["Through its 6 Br, Ga shares edges with 2 Ga and 4 Np. Through its 6 Br, Np shares edges with 4 Ga and 2 Np.", "The formation energy is relative to α-Ga, α-Np and solid Br₂.", "Its orders lie further apart than couplings of spins could put them, mostly by their fillings of the 5f orbitals, so the order is in doubt."]}, "run_times": {"relaxation_and_ground_state": ["The learned potential PET-OMat, first guess at the structure, which DFT may not use (12 atoms): 8 s on 4 vCPUs (Intel Xeon).", "r²SCAN+rVV10 single point, 4 runs (12 atoms, spin-polarised): from 1.8 min (3×3×3 k-mesh, light settings) to 10 min (3×3×3 k-mesh) on 4 vCPUs (Intel Xeon), summing to 19 min.", "r²SCAN+rVV10 single point, 11 runs (spin-polarised, light settings): from 26 s to 9.3 min (both of those: 24 atoms, 16 k-points) on 16 vCPUs (Intel Xeon), summing to 38 min.", "r²SCAN+rVV10 relaxation, with its SCF unconverged, 5 runs (spin-polarised): from 2.0 min (12 atoms, 3×3×3 k-mesh) to 8.5 min (24 atoms, 15 k-points) on 16 vCPUs (Intel Xeon), summing to 23 min.", "r²SCAN+rVV10 relaxation, 4 runs (spin-polarised): from 6.1 min (12 atoms, 5×5×5 k-mesh, 7 steps) to 67 min (24 atoms, 15 k-points, 13 steps) on 16 vCPUs (Intel Xeon), summing to 95 min.", "r²SCAN+rVV10 relaxation, 2 runs (24 atoms, spin-polarised): 38 min (60 k-points, 9 steps) and 52 min (24 k-points, 12 steps) on 32 vCPUs (Intel Xeon).", "r²SCAN+rVV10 single point with band energies, 3 runs (24 atoms, spin-polarised): from 7.8 min (15 k-points, bands at 8 k-points) to 11 min (60 k-points, bands at 40 k-points) on 16 vCPUs (Intel Xeon), summing to 28 min.", "r²SCAN+rVV10+SOC single point with band energies (24 atoms, 15 k-points, bands at 8 k-points): 56 min on 16 vCPUs (Intel Xeon).", "Together these used 113 vCPU-hours."]}}